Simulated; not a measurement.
{"title": "Selective deposition: a molecule's loss from a full layer of MeSO₃H [methanesulfonic acid] on bare TiN(100), by H₂ [hydrogen]", "notation": "A star marks what is bound to the surface. Where an atom or a bond is called the face's, it may be the layer's.", "scope": "Only a few sorts of loss were searched, and “the by-product” is whatever leaves the layer. The co-reactant has to react within the layer. Any that splits elsewhere on the metal and diffuses in is left out. No other isomer of what leaves was searched.", "series": [{"series": "Selective deposition: a molecule's loss from a layer of MeSO₃H [methanesulfonic acid] on each surface, by H₂ [hydrogen]", "what_changes": "the surface"}, {"series": "Selective deposition: a molecule's loss from a layer of each inhibitor on bare TiN(100), by H₂ [hydrogen]", "what_changes": "the inhibitor"}, {"series": "Selective deposition: a molecule's loss from a layer of MeSO₃H [methanesulfonic acid] on bare TiN(100), by each co-reactant", "what_changes": "the co-reactant"}], "method": {"slab": "The slab was cut from the bulk crystal, with 4 atomic layers. The lowest 2 are held at the bulk's places. Its pattern was then repeated in a wider cell. It carries a layer of CH₃SO₃ from MeSO₃H, held by O–Ti bonds (MeSO₃H → CH₃SO₃* + ½ H₂), with 10 in the cell, or 5.6 per nm². Learned potentials proposed that packing, and it's full by our own criterion. For each sort of loss up to three molecules were tried, from the half that the potential finds better held (or the nearest pairs, for a disulfide), and the easiest is given. A weaker one may go sooner, and the last ones later. For this record DFT relaxed all but the 80 held atoms of the slab's 240 (Ti₈₀C₁₀H₃₀N₈₀S₁₀O₃₀), in a periodic cell of 13.36 by 13.36 Å at 90° (1.78 nm²) that is 27.5 Å high.", "dft": "Plane-wave PAW DFT, with a cutoff of 540 eV (around which the plane waves fade out), a 2×2 mesh of k-points shifted from Γ by 0.5 and 0.5 of a step, Gaussian smearing of 0.2 eV and a dipole correction. Each gas is one molecule in a box, at the same cutoff. Structures were converged on r²SCAN+rVV10's own forces, to 0.03 eV/Å unless a doubt says otherwise, by our optimiser, in which a learned potential only chooses the next point. Each energy is then a single point with a search for lower electronic states, magnetic ones included. The values in optB88-vdW, rev-vdW-DF2 and RPBE are such single points on r²SCAN+rVV10's structures, and not those methods' own minima or saddles. RPBE has no dispersion term, so can put a state that dispersion binds, as it does a large adsorbed molecule, far too high.", "search_for_poses": "The bound state is the lowest unreacted one that the searches for reactions met, so only places near the reacting sites were tried.", "search_for_reactions": "The sorts of reaction were chosen by rule, from the molecule's groups and the face's sites. Each was searched with the potential PET-MAD (PET-MAD-S 1.6, learned from r²SCAN without spin), with D3(BJ) added, from many docked starts at a few sites of each kind, by climbing from half-made bonds and by driving them. DFT followed the likeliest paths of the likeliest sorts, going by their tops and by how firmly their products are held. A product is its own path's, and a lower one may lie at another site. A saddle has a negative curvature in DFT, and was followed down on both sides. No barrier was searched for between the gas, the bound state and a path's own start. A lower path, or another reaction altogether, may exist.", "warnings": "The optimiser's points go through the program's interface for dynamics, which can warn of a trajectory's energy whenever the search jumps to an unrelated structure. A real change of electronic state at a given structure shows against its single point, and is then listed as a doubt.", "states": "All of these are r²SCAN+rVV10's, unless a key names another method. An atom's number is its place in the cell, and a bonded neighbour is any atom within about 1.3 times the sum of the covalent radii, which at a saddle can be a mere contact. Energies count from the surface before the step, with any arriving gas far away. An imaginary wavenumber is from DFT's curvature along a direction that the optimiser's model gave, so its size is a lower limit. Where a molecule has no bound empty level, its LUMO is a state of its box. The dipole is the whole cell's, and is positive where its positive end is on top. Lists of vibrations hold the other atoms still, and so can give a smaller imaginary one. Positions are those of the molecule and the atoms that hold it, with the vacuum along +z."}, "known_errors": ["This method's transition states missed our check against measurements: r²SCAN+rVV10 put 18 of 19, mostly of small molecules on silicon and metals, lower against the gas than experiments do, and was off by 0.38 eV on average (76% of their mean size, or 3.7 decades in a rate at 250 °C), and rev-vdW-DF2 by 0.30 eV (59%). A second check judged r²SCAN+rVV10's mean errors by pass marks that we fixed beforehand. Its measurements are mostly of small molecules, and its desorptions mostly of weakly bound ones, near 200 K. The 55 free-energy barriers to desorption from metals were 22% off, mostly too high, which passes, but is no better than guessing one value for all (rev-vdW-DF2 was 30% off, mostly too low, and misses). Without Au and Ag r²SCAN+rVV10's error is 32%, which would miss. The 31 on bare oxides and graphite were 18% off, which passes (rev-vdW-DF2 was 29% off, and misses). The 20 prefactors of desorption were 1.5 decades off, mostly too high, which only just passes, but is no better than guessing one value for all. The 16 free-energy barriers to a first reaction on metals were 26% off, mostly too low, which misses (rev-vdW-DF2 was 26% off, mostly too low, and misses). The 14 free-energy barriers to a layer's decomposition on metals were 51% off, mostly too high, which misses, and is no better than guessing one value for all (rev-vdW-DF2 was 50% off, and misses). The worst was four times too high, in a perfect layer that left its fragments no free site, and 3 more layers gave no value. The 10 chances that a precursor reacts at a collision were 4.2 decades off, too high in 8, which misses, and is no better than guessing one value for all (rev-vdW-DF2 was 4.0 decades off, too high in 8, and misses). About half of those references are our estimates from the dose that saturates a face, whereas the calculation is for its best site. The 12 chances that H₂ or CH₄ reacts at a collision with a metal were 1.6 decades off, too high in 12, which passes (rev-vdW-DF2 was 1.0 decades off, too high in 10, and passes). The 43 full layers' densities were 27% off, which misses. On metals the outcome was right for 42 of 43 molecules that react on heating, and 18 of 27 that leave whole, which misses. Another 5 of its slowest cases hadn't ended. No rate was checked for a precursor of Mo, Ru or Hf, on a native oxide, or for any precursor on a layer.", "Outside the rates, energies are electronic ones, extrapolated to no smearing, with no zero-point, thermal or entropy terms and no spin–orbit coupling. They hold for this slab and coverage, and the slab's size wasn't varied for this case.", "The layer is one small, perfect patch, and its neighbours' rearranging adds noise to every energy. A molecule beside a gap, a step or an earlier loss may go much sooner. One that has made further bonds to the face or to its neighbours, which this layer leaves out, may go much later.", "These are calculated steps on ideal slabs, and no forecast of whether or where a film grows, even where the methods agree. A rule that we built on such steps called 22 of 50 published cases of selective deposition rightly (44%), where always saying “no selectivity” gets 25."], "binding": {"value": {"quantity": "adsorption energy, which is negative where it binds. With its sign turned it's the barrier to desorption, if none lies in the way of adsorption", "eV": {"r²SCAN+rVV10": -0.05, "optB88-vdW": -0.08, "rev-vdW-DF2": -0.06, "RPBE": 0.01}, "agreement": "The slab's 3 methods with dispersion agree on the sign, and span 0.03 eV, about a value near zero."}, "held_by": "no bond or hydrogen bond, going by distances", "shortest_distances_Å": {"its H to the face's O": 2.54}, "states": {"the surface alone": {"bonded_neighbours_Å": {"O179": "S178 1.44", "H215": "C209 1.09"}, "bader_charges_e": {"O179": -1.39, "H215": 0.08}, "work_function_eV": 4.01, "dipole_e_Å": -1.52}, "the free molecule": {"bonded_neighbours_Å": {"H241": "H242 0.74"}, "bader_charges_e": {"H241": 0.0}, "homo_lumo_gap_eV": {"r²SCAN+rVV10": 10.91}}, "the bound molecule": {"bonded_neighbours_Å": {"O179": "S178 1.44", "H215": "C209 1.09", "H241": "H242 0.74"}, "bader_charges_e": {"O179": -1.4, "H215": 0.08, "H241": 0.02, "sum over the atoms from the gas": 0.0}, "work_function_eV": 4.0, "dipole_e_Å": -1.51}}, "vibrations": {"method": "r²SCAN+rVV10, harmonic, with imaginary wavenumbers written as negative", "moving_atoms": "H2", "zero_point_energy_less_the_reactants_eV": 0.05, "wavenumbers_per_cm": [4385, 313, 261, 157, 92, 62]}, "positions_Å": "S178 13.30 3.45 15.24; O179 12.77 4.53 16.03; C209 9.90 3.57 16.34; H215 10.66 4.06 16.94; H241 12.37 5.25 18.44; H242 12.27 5.44 19.15"}, "reactions": [{"sort": "the group's replacement by the co-reactant", "equation": "CH₃O₃S* + H₂ → MeSO₃H + H*", "reacting_bonds": {"where_the_path's_search_began": "at a Ti atom bonded to five N and one O, for the third molecule that was tried", "bonds_to_form": ["H242–O212"], "bonds_to_break": ["H241–H242"], "pairs_that_the_search_drew_together": ["H241–Ti140"], "bonds_free_to_break_or_stay": ["O212–Ti140", "O213–Ti139"]}, "outcome": "One saddle was found on the path.", "values": [{"quantity": "barrier, from the bound molecule to the highest saddle", "eV": {"r²SCAN+rVV10": 2.66, "optB88-vdW": 2.69, "rev-vdW-DF2": 2.62, "RPBE": 2.79}, "agreement": "The slab's 3 methods with dispersion span 0.07 eV, or 3% of r²SCAN+rVV10's value."}, {"quantity": "energy of the highest saddle, from the reactants apart", "eV": {"r²SCAN+rVV10": 2.6, "optB88-vdW": 2.61, "rev-vdW-DF2": 2.56, "RPBE": 2.8}, "agreement": "The slab's 3 methods with dispersion agree on the sign, and span 0.05 eV, or 2% of r²SCAN+rVV10's value. RPBE, without dispersion, has the same sign as r²SCAN+rVV10."}, {"quantity": "reaction energy with all the products on the surface, from the reactants apart", "eV": {"r²SCAN+rVV10": 2.1, "optB88-vdW": 2.11, "rev-vdW-DF2": 2.04, "RPBE": 2.24}, "agreement": "The slab's 3 methods with dispersion agree on the sign, and span 0.07 eV, or 3% of r²SCAN+rVV10's value. RPBE, without dispersion, has the same sign as r²SCAN+rVV10."}, {"quantity": "reaction energy with the by-product in the gas, from the reactants apart", "eV": {"r²SCAN+rVV10": 3.37, "optB88-vdW": 3.29, "rev-vdW-DF2": 3.03, "RPBE": 1.14}, "agreement": "The slab's 3 methods with dispersion agree on the sign, and span 0.34 eV, or 10% of r²SCAN+rVV10's value. RPBE, without dispersion, has the same sign as r²SCAN+rVV10."}, {"quantity": "desorption energy of the by-product, which includes the surface's relaxation afterwards, with no barrier searched for", "eV": {"r²SCAN+rVV10": 1.27, "optB88-vdW": 1.18, "rev-vdW-DF2": 1.0, "RPBE": -1.09}, "agreement": "The slab's 3 methods with dispersion agree on the sign, and span 0.27 eV, or 21% of r²SCAN+rVV10's value. RPBE, without dispersion, has the opposite sign to r²SCAN+rVV10."}], "states": [{"state": "the path's start", "is": "a minimum", "energy_eV": -0.05, "lengths_Å": {"H242–O212": 5.1, "H241–H242": 0.74, "H241–Ti140": 6.3, "O212–Ti140": 2.04, "O213–Ti139": 2.04}, "bonded_neighbours_Å": {"Ti139": "O213 2.04, N144 2.10, N141 2.10, N119 2.11, N145 2.13, N142 2.13", "Ti140": "O212 2.04, N146 2.10, N158 2.10, N120 2.11, N145 2.13, N142 2.13", "O212": "S210 1.49, Ti140 2.04", "O213": "S210 1.49, Ti139 2.04", "H241": "H242 0.74", "H242": "H241 0.74"}, "bader_charges_e": {"Ti139": 2.0, "Ti140": 2.0, "O212": -1.39, "O213": -1.39, "H241": 0.02, "H242": -0.02, "sum over the atoms from the gas": 0.0}, "work_function_eV": 4.0, "dipole_e_Å": -1.51}, {"state": "the saddle", "is": "a saddle", "energy_eV": 2.6, "lengths_Å": {"H242–O212": 1.06, "H241–H242": 1.2, "H241–Ti140": 2.22, "O212–Ti140": 2.22, "O213–Ti139": 2.19}, "angles_deg": {"H241–H242–O212": 132, "Ti140–O212–H242": 88}, "imaginary_wavenumber_per_cm": 904, "bonded_neighbours_Å": {"Ti139": "N119 2.07, N144 2.10, N141 2.10, N142 2.12, N145 2.12, O213 2.19", "Ti140": "N120 2.04, N142 2.10, N145 2.11, N146 2.14, N158 2.16, O212 2.22", "O212": "H242 1.06, S210 1.56, Ti140 2.22", "O213": "S210 1.46, Ti139 2.19", "H241": "Ti128 1.80", "H242": "O212 1.06"}, "bader_charges_e": {"Ti139": 1.96, "Ti140": 1.94, "O212": -1.34, "O213": -1.4, "H241": -0.4, "H242": 0.58}, "work_function_eV": 3.78, "dipole_e_Å": -1.29, "other_bonds_since_the_reactants": "Ti128–H241 formed"}, {"state": "the path's end", "is": "a minimum", "energy_eV": 2.1, "lengths_Å": {"H242–O212": 1.06, "H241–H242": 2.08, "H241–Ti140": 1.8, "O212–Ti140": 2.3, "O213–Ti139": 2.19}, "bonded_neighbours_Å": {"Ti139": "N119 2.08, N145 2.11, N142 2.11, N144 2.12, N141 2.12, O213 2.19", "Ti140": "H241 1.80, N120 2.14, N146 2.14, N142 2.14, N158 2.15, N145 2.15, O212 2.30", "O212": "H242 1.06, S210 1.58, Ti140 2.30", "O213": "S210 1.45, Ti139 2.19", "H241": "Ti128 1.80, Ti140 1.80", "H242": "O212 1.06"}, "bader_charges_e": {"Ti139": 1.96, "Ti140": 1.93, "O212": -1.35, "O213": -1.4, "H241": -0.34, "H242": 0.67}, "work_function_eV": 3.66, "dipole_e_Å": -1.17, "other_bonds_since_the_reactants": "Ti128–H241 formed"}, {"state": "the surface after the step", "is": "a minimum", "lengths_Å": {"H241–Ti140": 1.72}, "bonded_neighbours_Å": {"Ti139": "N119 1.98, N144 2.09, N141 2.09, N142 2.10, N145 2.10", "Ti140": "H241 1.72, N158 2.11, N142 2.11, N145 2.11, N146 2.11, N120 2.20", "H241": "Ti140 1.72"}, "bader_charges_e": {"Ti139": 1.89, "Ti140": 1.93, "H241": -0.45}, "work_function_eV": 4.09, "dipole_e_Å": -1.59}, {"state": "the leaving gas", "is": "a molecule of CH₄SO₃", "lengths_Å": {"H242–O212": 0.97}, "bonded_neighbours_Å": {"O212": "H242 0.97, S210 1.61", "O213": "S210 1.42", "H242": "O212 0.97"}, "bader_charges_e": {"O212": -1.24, "O213": -1.37, "H242": 0.62}, "homo_lumo_gap_eV": {"r²SCAN+rVV10": 7.47}}], "vibrations_at_its_top": {"method": "r²SCAN+rVV10, harmonic, with imaginary wavenumbers written as negative", "moving_atoms": "CH5O4S", "zero_point_energy_less_the_reactants_eV": 0.1, "wavenumbers_per_cm": [3173, 3165, 3054, 2324, 1580, 1455, 1417, 1352, 1330, 1134, 1036, 1002, 988, 889, 874, 842, 749, 586, 549, 519, 497, 440, 369, 346, 329, 290, 259, 190, 172, 146, 126, 99, -905]}, "positions_Å": {"the saddle": "N119 8.02 4.01 10.25; N120 10.69 5.34 10.25; Ti128 13.24 6.63 12.66; Ti139 8.02 4.01 12.33; Ti140 10.68 5.34 12.29; N141 6.02 4.66 12.30; N142 8.69 6.02 12.32; N144 7.34 2.02 12.30; N145 10.02 3.33 12.30; N146 12.71 4.66 12.23; N158 11.35 7.38 12.21; C209 9.87 3.43 16.46; S210 9.18 4.65 15.42; O211 8.79 5.76 16.23; O212 10.36 5.03 14.47; O213 8.20 4.08 14.51; H214 9.06 3.09 17.11; H215 10.67 3.92 17.01; H216 10.25 2.61 15.86; H241 12.04 6.08 13.88; H242 11.26 5.56 14.63", "the surface after the step": "N119 8.02 4.01 10.24; N120 10.69 5.34 10.22; Ti139 8.02 4.01 12.22; Ti140 10.67 5.34 12.42; N141 6.03 4.66 12.29; N142 8.68 6.01 12.32; N144 7.34 2.03 12.29; N145 10.01 3.34 12.32; N146 12.68 4.69 12.29; N158 11.36 7.33 12.28; H241 10.60 5.31 14.14"}}], "rates": {"about": "Rates are by transition-state theory, from each named method's energies on r²SCAN+rVV10's structures, with a value for each temperature. The spread is the range of the methods' logarithms. rev-vdW-DF2 and optB88-vdW are close kin, so their agreement shows little. Gases are ideal, with their translation, rigid rotation, symmetry number and spin. Calculated vibrations are r²SCAN+rVV10's harmonic ones, of the whole molecule and of the surface's light atoms that it engages. A small imaginary one counts as real, and any under 50 cm⁻¹ is raised to that. Every site is taken to cover 0.2 nm², to match the calculated one, to ignore its neighbours and to trap each molecule that strikes it while it's empty. Desorption follows from that by detailed balance. “At once” marks a constant over kT/h, about 10¹³ s⁻¹, where this theory fails and no spread is given. A reaction's rate is how fast an unreacted site is converted for good, if that were its only reaction. A layer's group that leaves as a molecule counts as lost only once it's in the gas. The rate includes the wait for a molecule, so it can't exceed the collisions, and methods that all reach that limit may still differ on the barrier. Tunnelling, other conformers and a weakly bound molecule's free gliding are left out, so the spread isn't the whole error. These are single steps on an ideal face, and not rates of growth.", "celsius": [150, 250, 350, 450], "gas_pressure_Pa": 10, "log10_collisions_with_a_site_per_second": [5.3, 5.2, 5.2, 5.1], "the_whole_molecule": {"vibrations": "calculated", "entropy_of_adsorption_J_per_mol_K_at_250_C_and_1_bar": -68, "desorption": {"log10_prefactor_per_second_at_250_C": 12.5, "log10_rate_constant_per_second": {"r²SCAN+rVV10": ["at once", 12.9, 12.8, 12.8], "rev-vdW-DF2": [12.9, 12.9, 12.8, 12.7], "optB88-vdW": [12.7, 12.6, 12.6, 12.6], "spread": [null, 0.3, 0.2, 0.2]}}, "log10_share_of_sites_taken_if_it_did_not_react": {"r²SCAN+rVV10": [-7.7, -7.7, -7.7, -7.6], "rev-vdW-DF2": [-7.7, -7.6, -7.6, -7.6], "optB88-vdW": [-7.4, -7.4, -7.4, -7.4], "spread": [0.3, 0.3, 0.3, 0.2]}}, "reactions": [{"equation": "CH₃O₃S* + H₂ → MeSO₃H + H*", "vibrations": "calculated", "over_its_transition_state_from_the_bound_molecule": {"log10_prefactor_per_second_at_250_C": 10.3, "arrhenius_activation_energy_eV_at_250_C": {"r²SCAN+rVV10": 2.63, "rev-vdW-DF2": 2.6, "optB88-vdW": 2.66}, "log10_rate_constant_per_second": {"r²SCAN+rVV10": [-21.0, -15.0, -10.9, -8.0], "rev-vdW-DF2": [-20.6, -14.7, -10.7, -7.8], "optB88-vdW": [-21.4, -15.3, -11.2, -8.2], "spread": [0.8, 0.6, 0.5, 0.4]}}, "log10_reverse_rate_constant_per_second": {"r²SCAN+rVV10": [8.3, 9.3, 10.0, 10.5], "rev-vdW-DF2": [8.0, 9.1, 9.8, 10.4], "optB88-vdW": [8.3, 9.4, 10.1, 10.6], "spread": [0.3, 0.3, 0.3, 0.2]}, "desorption_of_its_by_product": {"log10_prefactor_per_second_at_250_C": 19.9, "arrhenius_activation_energy_eV_at_250_C": {"r²SCAN+rVV10": 1.19, "rev-vdW-DF2": 0.91, "optB88-vdW": 1.1}, "log10_rate_constant_per_second": {"r²SCAN+rVV10": [5.7, 8.4, 10.3, 11.6], "rev-vdW-DF2": [9.0, 11.1, 12.5, "at once"], "optB88-vdW": [6.8, 9.3, 11.0, 12.2], "spread": [3.3, 2.7, 2.2, null]}}, "log10_chance_that_a_colliding_molecule_reacts_before_it_leaves": {"r²SCAN+rVV10": [-36.5, -28.8, -23.9, -20.8], "rev-vdW-DF2": [-33.5, -27.5, -23.4, -20.5], "optB88-vdW": [-35.6, -28.3, -23.9, -20.8], "spread": [3.0, 1.3, 0.5, 0.3]}, "log10_rate_per_site_per_second": {"r²SCAN+rVV10": [-31.3, -23.6, -18.8, -15.7], "rev-vdW-DF2": [-28.3, -22.3, -18.3, -15.4], "optB88-vdW": [-30.4, -23.1, -18.7, -15.7], "spread": [3.0, 1.3, 0.5, 0.3]}}]}, "run_times": ["r²SCAN+rVV10 relaxation, with the learned potential PET-MAD choosing the steps, 4 runs (233 to 242 atoms): 360 to 2,003 s each on 16 vCPUs (AMD EPYC, Intel Xeon).", "r²SCAN+rVV10 single point, with a search for lower electronic states, 6 runs (240 to 242 atoms): 1,301 to 3,958 s each on 16 vCPUs (AMD EPYC, Intel Xeon).", "r²SCAN+rVV10 relaxation of a molecule in the DFT code, with the learned potential PET-MAD choosing the steps, 2 runs (2 to 9 atoms): 13 to 89 s each on 8 vCPUs (AMD EPYC, Intel Xeon).", "r²SCAN+rVV10 single point of a molecule in the DFT code, with a search for lower electronic states, 2 runs (2 to 9 atoms): 18 to 88 s each on 8 vCPUs (AMD EPYC, Intel Xeon).", "search for the step's paths with the learned potential PET-MAD and D3(BJ) (242 atoms): 2,577 s on 32 vCPUs (Intel Xeon).", "r²SCAN+rVV10 search for saddles and their ends in the DFT code, with the learned potential PET-MAD choosing the steps (242 atoms): 11,832 s on 16 vCPUs (Intel Xeon).", "a run of the DFT code that needed more memory (233 atoms): 2,427 s on 16 vCPUs (Intel Xeon).", "r²SCAN+rVV10 single point, with a search for lower electronic states (233 atoms): 691 s on 32 vCPUs (AMD EPYC).", "anneals by molecular dynamics, and relaxations with a learned potential, and not DFT (233 atoms): 69 s on one shared H100.", "rev-vdW-DF2 single point of a molecule in the DFT code, with a search for lower electronic states, 2 runs (2 to 9 atoms): 10 to 16 s each on 8 vCPUs (AMD EPYC).", "optB88-vdW single point of a molecule in the DFT code, with a search for lower electronic states, 2 runs (2 to 9 atoms): 10 to 15 s each on 8 vCPUs (AMD EPYC).", "RPBE single point of a molecule in the DFT code, with a search for lower electronic states, 2 runs (2 to 9 atoms): 6 to 10 s each on 8 vCPUs (AMD EPYC).", "rev-vdW-DF2 single point, with a search for lower electronic states (240 atoms): 1,713 s on 16 vCPUs (Intel Xeon).", "optB88-vdW single point, with a search for lower electronic states (240 atoms): 626 s on 16 vCPUs (AMD EPYC).", "RPBE single point, with a search for lower electronic states (240 atoms): 934 s on 16 vCPUs (Intel Xeon).", "rev-vdW-DF2 single points on 4 structures in the DFT code, with a search for lower electronic states (242 atoms): 2,945 s on 16 vCPUs (Intel Xeon).", "optB88-vdW single points on 4 structures in the DFT code, with a search for lower electronic states (242 atoms): 11,437 s on 16 vCPUs (Intel Xeon).", "RPBE single points on 4 structures in the DFT code, with a search for lower electronic states (242 atoms): 3,970 s on 16 vCPUs (Intel Xeon).", "r²SCAN+rVV10 force constants by finite differences in the DFT code, 7 runs (233 to 242 atoms): 822 to 22,686 s each on 16 vCPUs (AMD EPYC, Intel Xeon).", "r²SCAN+rVV10 force constants by finite differences in the DFT code, 2 runs (2 to 9 atoms): 25 to 560 s each on 8 vCPUs (AMD EPYC, Intel Xeon)."]}